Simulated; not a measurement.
{"formula": "HfZrTiRh", "space_group": "Imm2", "property": "plasma frequency and Fermi velocity", "method": {"name": "r²SCAN", "program": "The DFT code and BoltzTraP2 26.3.1", "known_error": "In our tests on 28 metals, its plasma frequencies missed the measured ones by 13% in the median and were mostly too high, most of all in the magnets Fe and FeSn, at 1.7 and 2.6 times the measured."}, "notes": ["BoltzTraP2 interpolated the bands from 3172 irreducible k-points. The sums over the Fermi surface are at 300 K, without spin–orbit coupling. The plasma frequency is Drude's, unscreened. All electrons are taken to have one mean free path λ, which isn't calculated. Correlations that make electrons heavier are left out.", "These are the figures of the magnetic order that is given, and can change much with that order.", "The remaining notes are on the crystal's structure and ground state.", "r²SCAN can give a metal moments that are too large, or that the real one lacks, and can choose the wrong order."], "caution": "The crystal's structure or ground state is in some doubt; see the notes after the results.", "values": {"plasma_frequency_eV": 2.82, "rms_fermi_velocity_1e5_m_per_s": 2.79, "resistivity_times_mean_free_path_1e-16_ohm_m2": 19.2, "lowest_plasma_frequency_eV": 2.25, "highest_plasma_frequency_eV": 3.28, "resistivity_times_mean_free_path_along_best_axis_1e-16_ohm_m2": 15.1, "resistivity_times_mean_free_path_along_worst_axis_1e-16_ohm_m2": 31.7}, "structure": {"cell": {"a": 3.309, "b": 4.559, "c": 9.751}, "sites": [["Hf", "2a", 0, 0, 0], ["Zr", "2b", 0, 0.5, 0.2338], ["Ti", "2b", 0, 0.5, 0.7669], ["Rh", "2a", 0, 0, 0.4937]], "relaxed_in": "r²SCAN", "starting_structure": "a calculated one from the Alexandria database"}, "ground_state": {"method": "r²SCAN", "program": "dft", "energy_above_hull_meV_per_atom": 65, "magnetic_order": "antiferromagnetic"}, "notes_on_the_results": {"notes": ["The plasma frequency is 3.28 eV along a, 2.84 along b and 2.25 along c, with a root mean square of 2.82. On their own k-mesh, these sums have 0.72 states per eV and atom at the Fermi level.", "The resistivity times λ is 15.1 × 10⁻¹⁶ Ω m² along a, 17.1 along b and 31.7 along c, with a harmonic mean of 19.2.", "The remaining notes are on the crystal's structure and ground state.", "In its magnetic order, a distortion strains the crystal by up to 0.4%, which is averaged out in the structure that is given."]}, "run_times": {"this_property": ["r²SCAN single point with band energies, 11 runs (8 atoms, 1,728 k-points, spin-polarised): from 73 s (bands at 138 k-points) to 2.1 min (bands at 793 k-points) on 16 vCPUs (AMD EPYC), summing to 19 min.", "BoltzTraP2, band interpolation and Boltzmann transport, 3 runs (8 atoms, 14 bands): from 5 s (138 irreducible k-points) to 8 s (1,020 irreducible k-points) on 4 vCPUs (Intel Xeon), summing to 18 s.", "BoltzTraP2, band interpolation and Boltzmann transport (8 atoms, 14 bands, 3,172 irreducible k-points): 24 s on 32 vCPUs (AMD EPYC).", "Together these used 5.4 vCPU-hours."]}}